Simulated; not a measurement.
{"formula": "Hf2N2S", "space_group": "P-3m1", "property": "point defect", "of": {"defect": "N vacancy"}, "method": {"name": "DD-RSH-CAM supercell at one k-point, with the atoms held where r²SCAN left them after a search in PBEsol, and corrected for its size", "program": "VASP 6.6.1, with our DFT code for the band gap and the permittivities, and pydefect 0.10.1 for the correction", "known_error": "Seven anion vacancies' levels were 0.2 eV from measured ones on average."}, "notes": ["Charges from +3 to +1 were calculated, in a supercell of 60 atoms whose images lie 9.6 Å apart. There, at one mean-value k-point, away from Γ, VASP relaxed five defect structures with PBEsol, and then, with r²SCAN, the best at each charge that the defect held. A relaxation stops, often at its first step in the second functional, once it is predicted to gain under 4 meV more in the first or 8 meV in the second, and that gain is counted. One that runs out of steps may have up to 50 meV left. The size correction (after Kumagai and Oba) uses a static permittivity of 21 to 25 by axis.", "VASP then ran DD-RSH-CAM on three of the defect's structures and on the perfect cell, with the atoms held. Those are the states that were stable in r²SCAN or might become so, and the hybrid hasn't tested any other charge. The valence-band top is the perfect cell's highest level, moved by r²SCAN's step from its k-point to the true top, and the gap of 1.9 eV is DD-RSH-CAM's by our DFT code. These values leave out spin–orbit coupling, which hardly changes the ground state's gap. DD-RSH-CAM's share of exact exchange falls from 100% at short range to 13% at long range, which is the inverse of the crystal's electronic permittivity, and is half way between at 0.3 Å. Where a band edge is made of d levels whose shell isn't full, DD-RSH-CAM's gap can be far too wide: by 1 to 3 eV in the monoxides from MnO to NiO (Liu et al., 2020, J. Phys.: Condens. Matter 32, 015502). In our tests it is 0.7 eV too wide in TiO₂, whose shell is empty, and in LiCoO₂, whose cobalt has no moment, it is 6.5 eV where HSE06 gives 4.2.", "The remaining notes are on the crystal's structure and ground state.", "A real form can lie above another if it is made at high pressure or temperature. DFT can also misrank two forms, as r²SCAN puts rutile above anatase, and hcp Co above bcc.", "The gap in r²SCAN is typically 20 to 30% too narrow, by our tests."], "caution": "Some of these results are doubtful; see the notes after them.", "values": {"host_band_gap_eV": 1.89, "stable_charges": [3, 2, 1, 0], "further_charges_may_be_stable": true, "transition_levels": [{"charges": "+3/+2", "above_valence_band_eV": 0.5, "below_conduction_band_eV": 1.39}, {"charges": "+2/+1", "above_valence_band_eV": 0.66, "below_conduction_band_eV": 1.23}, {"charges": "+1/0", "above_valence_band_eV": 1.88, "below_conduction_band_eV": 0.01, "kind": "shallow donor"}]}, "structure": {"cell": {"a": 3.579, "c": 6.418}, "sites": [["Hf", "2d", "1/3", "2/3", 0.2966], ["N", "2d", "1/3", "2/3", 0.6342], ["S", "1a", 0, 0, 0]], "relaxed_in": "r²SCAN", "starting_structure": "a calculated one from the Materials Project"}, "ground_state": {"method": "r²SCAN", "program": "our DFT code", "energy_above_hull_meV_per_atom": 15, "magnetic_order": "none"}, "notes_on_the_results": {"notes": ["As the Fermi level rises through the gap, the defect's charge goes from +3 to +2, then +1, then 0. (+3/+2) lies 0.50 eV above the valence-band top and 1.39 eV below the conduction-band bottom. (+2/+1) lies 0.66 eV above the valence-band top and 1.23 eV below the conduction-band bottom. (+1/0) is shallow: no supercell had that charge, and a hydrogen-like model with a calculated band mass of 0.44 free-electron masses binds it by roughly 0.012 eV. No negative state was found to be stable in the gap.", "Counting from the valence-band top, the study from r²SCAN's energies, in HSE06's gap of 1.8 eV, has (+3/+2) at 0.35 eV; (+2/+1) at 0.56 eV; (+1/0) shallow, about 0.012 eV from the conduction-band bottom by a hydrogen-like model. That puts (+3/+2) 1.41 eV and (+2/+1) 1.20 eV below HSE06's conduction-band bottom.", "At a charge of +3, its 4 nearest Hf (at first 2.11 to 2.17 Å away) move about 0.25 Å outwards. At a charge of +2, with one unpaired electron and 67% of the atoms' spin on three Hf, its 4 nearest Hf (at first 2.11 to 2.17 Å away) move about 0.15 Å outwards. At a charge of +1, its 4 nearest Hf (at first 2.11 to 2.17 Å away) move about 0.05 Å outwards.", "No run was made at a charge of 0, so a deeper state there isn't ruled out. No run was made at a negative charge, since the search stops where PBEsol shows no level of the defect's own for more electrons, so such a state isn't ruled out. No search was made for a distortion that traps its electron on the host's atoms, and one so light is taken to stay free.", "A shallow level's depth isn't the hybrid's own, since the model takes its mass and permittivity from the study in r²SCAN. The charge +2 is stable by only 0.08 eV, which is within this method's error, so it may not be stable at all.", "The remaining notes are on the crystal's structure and ground state.", "The crystal lies 15 meV per atom above another structure of this formula, one built by analogy with a form of Zr₂N₂S, in space group P6_3/mmc."]}, "run_times": {"this_property": ["Our DFT code, r²SCAN DFPT permittivity and Born charges with their ground state (5 atoms, 243 k-points, further k-points of its own for the field's response): 20 s on 4 vCPUs (AMD EPYC).", "Our DFT code, RPA@r²SCAN dielectric matrix at one q-point with its ground state (5 atoms, 9 k-points, 639 empty bands, 150 eV screening cutoff): 7 s on 4 vCPUs (AMD EPYC).", "Our DFT code, DD-RSH-CAM single point (5 atoms, 243 k-points): 21 s on 16 vCPUs (AMD EPYC).", "Our DFT code, r²SCAN single point (5 atoms, 196 k-points): 5 s on 4 vCPUs (AMD EPYC).", "Our DFT code, HSE06 single point (5 atoms, 243 k-points): 13 s on 16 vCPUs (AMD EPYC).", "Our DFT code, r²SCAN single point with band energies (5 atoms, 320 k-points, bands at 4 k-points): 5 s on 4 vCPUs (AMD EPYC).", "Our DFT code, r²SCAN DFPT Γ-point phonons, permittivity and Born charges with their ground state (5 atoms, 243 k-points, further k-points of its own for the field's response): 32 s on 4 vCPUs (AMD EPYC).", "pydefect, finite-size charge corrections, 11 runs: 2 to 3 s each on 4 vCPUs (AMD EPYC), summing to 29 s.", "Its runs, timed or not, include those on the perfect crystal, and the semilocal search for the defect's structures."]}}